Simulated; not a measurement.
{"formula": "BaCuAl6", "space_group": "P4/mmm", "property": "orbital make-up of the electronic states", "method": {"name": "r²SCAN, with Löwdin's projections of the states", "program": "our DFT code", "known_error": "In our tests on 61 crystals, our DFT code and VASP agreed within 0.05 eV on a centre and 1 point on a share nine times in ten, but another choice of orbitals often changes a share by 10 to 60% of itself, and typically moves a centre by 0.1 eV, or by 0.3 for an early metal's d and 0.7 for a metal's p."}, "notes": ["Our DFT code projects the states on free atoms' orbitals, made orthogonal by Löwdin's method, and our own script averages over energy, so counts and shares are approximate.", "A shell's centre is the mean energy of the middle 80% of its filled states, over all its element's atoms, and its marks are the means around their 10% and 90% points. Its count includes its share of the bonds, so a formally empty shell has one too.", "Energies are from the Fermi level, and states are counted down to −12 eV, or −17 for Ba 5p and Al 3p. A shell may have gaps between its marks, so its centre is a mean and needn't be a level. Weight in a distant band can pull a mark far out, and the centre too.", "Densities of states are of both spins, and are converged to about 5%, except beside narrow peaks and in dips. Those at the Fermi level are averaged over about 0.1 eV, so beside a steep edge they take in its tail.", "The rest of the states lies in shells that aren't named, such as most elements' outer s, or in no orbital, as between the atoms. Most metals' empty p shells aren't projected on, so their neighbours' counts and shares take in part of that weight.", "The empty d shell of Ba is projected on for the shares, and not for the counts.", "The d shell of Ba is wide enough to take in part of the neighbours' states, so its weight at the Fermi level can be too high.", "These states are calculated without spin–orbit coupling, which would split Ba 5p."], "structure": {"cell": {"a": 4.412, "c": 8.372}, "sites": [["Ba", "1a", 0, 0, 0], ["Cu", "1b", 0, 0, 0.5], ["Al", "2h", 0.5, 0.5, 0.1587], ["Al", "4i", 0, 0.5, 0.3399]], "relaxed_in": "r²SCAN", "starting_structure": "a calculated one from the Alexandria database"}, "values": {"filled_shells": {"Ba 5p": {"electrons_per_atom": 5.9, "centre_eV": -13.37, "lower_mark_eV": -13.6, "upper_mark_eV": -11.5}, "Cu 3d": {"electrons_per_atom": 9.7, "centre_eV": -3.98, "lower_mark_eV": -4.7, "upper_mark_eV": -3.1}, "Al 3p": {"electrons_per_atom": 2.3, "centre_eV": -3.11, "lower_mark_eV": -7.4, "upper_mark_eV": -0.8}}, "states_at_the_fermi_level_per_eV_per_atom": 0.29, "mean_states_per_eV_per_atom_in_ranges_from_the_fermi_level": {"−1.5 to 0 eV": 0.37, "−0.3 to 0 eV": 0.3, "0 to 0.3 eV": 0.24, "0 to 1.5 eV": 0.3}, "shares_at_the_fermi_level_percent": {"Al 3p": 60, "Ba 5d": 15, "Cu 3d": 4, "the rest": 22}, "states_at_the_fermi_level_per_eV_per_atom_of_its_element": {"Ba 5d": 0.34, "Cu 3d": 0.091, "Al 3p": 0.23}}, "ground_state": {"method": "r²SCAN", "program": "our DFT code", "energy_above_hull_meV_per_atom": 32, "magnetic_order": "none"}, "notes_on_the_results": {"notes": ["Within 1.5 eV of the Fermi level the density of states, per eV and atom and averaged over about 0.1 eV, is highest (0.56) at +1.35 eV. Within 1.5 eV of the Fermi level it is lowest (0.18) at +0.55 eV."]}, "run_times": {"this_property": ["Our DFT code, r²SCAN single point with density of states, 2 runs (8 atoms, 320 k-points, 1,800-point k-mesh for the density of states): 8 to 10 s each on 16 vCPUs (AMD EPYC).", "Of these, the runs added for the analysis of the shells (methods run: r²SCAN) used 2.1 vCPU-minutes.", "Of these, the runs added for the analysis of the Fermi level (methods run: r²SCAN) used 2.7 vCPU-minutes.", "A calculation may also rest on runs that weren't added for it."]}}